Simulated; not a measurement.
{"formula": "Sr2CaPd4In3", "space_group": "P-4m2", "property": "orbital make-up of the electronic states", "method": {"name": "r²SCAN, with Löwdin's projections of the states", "program": "our DFT code", "known_error": "In our tests on 61 crystals, our DFT code and VASP agreed within 0.05 eV on a centre and 1 point on a share nine times in ten, but another choice of orbitals often changes a share by 10 to 60% of itself, and typically moves a centre by 0.1 eV, or by 0.3 for an early metal's d and 0.7 for a metal's p."}, "notes": ["Our DFT code projects the states on free atoms' orbitals, made orthogonal by Löwdin's method, and our own script averages over energy, so counts and shares are approximate.", "A shell's centre is the mean energy of the middle 80% of its filled states, over all its element's atoms, and its marks are the means around their 10% and 90% points. Its count includes its share of the bonds, so a formally empty shell has one too.", "Energies are from the Fermi level, and states are counted down to −12 eV, or −17 for In 5s and In 5p. A shell may have gaps between its marks, so its centre is a mean and needn't be a level. Weight in a distant band can pull a mark far out, and the centre too.", "Densities of states are of both spins, and are converged to about 5%, except beside narrow peaks and in dips. Those at the Fermi level are averaged over about 0.1 eV, so beside a steep edge they take in its tail.", "The rest of the states lies in shells that aren't named, such as most elements' outer s, or in no orbital, as between the atoms. Most metals' empty p shells aren't projected on, so their neighbours' counts and shares take in part of that weight.", "The empty d shells of Sr and Ca are projected on for the shares, and not for the counts.", "The d shells of Sr and Ca are wide enough to take in part of the neighbours' states, so their weight at the Fermi level can be too high.", "These states are calculated without spin–orbit coupling, which would split In 5p."], "values": {"filled_shells": {"Pd 4d": {"electrons_per_atom": 9.5, "centre_eV": -2.96, "lower_mark_eV": -3.8, "upper_mark_eV": -2.2}, "In 5s": {"electrons_per_atom": 1.4, "centre_eV": -5.63, "lower_mark_eV": -7.0, "upper_mark_eV": -1.4}, "In 5p": {"electrons_per_atom": 2.4, "centre_eV": -2.22, "lower_mark_eV": -4.0, "upper_mark_eV": -0.2}}, "states_at_the_fermi_level_per_eV_per_atom": 0.57, "mean_states_per_eV_per_atom_in_ranges_from_the_fermi_level": {"−1.5 to 0 eV": 0.39, "−0.3 to 0 eV": 0.58, "0 to 0.3 eV": 0.52, "0 to 1.5 eV": 0.52}, "shares_at_the_fermi_level_percent": {"In 5p": 43, "Sr 4d": 17, "Pd 4d": 16, "Ca 3d": 6, "In 5s": 4, "the rest": 14}, "states_at_the_fermi_level_per_eV_per_atom_of_its_element": {"Sr 4d": 0.48, "Ca 3d": 0.36, "Pd 4d": 0.22, "In 5s": 0.079, "In 5p": 0.81}}, "structure": {"cell": {"a": 4.695, "c": 11.1}, "sites": [["Sr", "2g", 0, 0.5, 0.2754], ["Ca", "1a", 0, 0, 0], ["Pd", "1c", 0.5, 0.5, 0.5], ["Pd", "1d", 0, 0, 0.5], ["Pd", "2g", 0, 0.5, 0.8569], ["In", "1b", 0.5, 0.5, 0], ["In", "2g", 0, 0.5, 0.6165]], "relaxed_in": "r²SCAN", "starting_structure": "a calculated one from the Alexandria database"}, "ground_state": {"method": "r²SCAN", "program": "our DFT code", "energy_above_hull_meV_per_atom": 55, "magnetic_order": "none"}, "notes_on_the_results": {"notes": ["Within 1.5 eV of the Fermi level the density of states, per eV and atom and averaged over about 0.1 eV, is highest (0.60) at −0.10 eV. Within 1.5 eV of the Fermi level it is lowest (0.27) at −1.40 eV."]}, "run_times": {"this_property": ["Our DFT code, r²SCAN single point with density of states, 2 runs (10 atoms, 256 k-points, 1,176-point k-mesh for the density of states): 38 to 55 s each on 16 vCPUs (AMD EPYC).", "Of these, the runs added for the analysis of the shells (methods run: r²SCAN) used 15 vCPU-minutes.", "Of these, the runs added for the analysis of the Fermi level (methods run: r²SCAN) used 10 vCPU-minutes.", "A calculation may also rest on runs that weren't added for it."]}}